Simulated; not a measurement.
{"material": "Co(0001) on La₂SiO₅(100) (X1 oxyorthosilicate structure)", "family": "metal films on oxides and halides", "design": {"metal": "Co(0001)", "substrate": "La2SiO5(100)"}, "interface": "Co(0001) on La₂SiO₅(100) (X1 oxyorthosilicate structure)", "metal_structure": "hcp", "model": "A clean film on a clean face, at 0 K. It is strained to a common cell with at least six of its atoms to a layer, and never to a smaller one or a multiple of that, even where the two lattices match, so it usually meets the face at many different sites. The work of adhesion is the work to part them, or twice the metal's surface energy if that is less. The contact angle follows from it by the Young–Dupré equation.", "method": "r²SCAN+rVV10 with PAW at 450 eV, in the DFT code. The learned potential PET-MAD searched for the face's reconstruction and the film's placing, and DFT relaxed the lowest that it found, with the ceramic's lower half held and the film's outer layers rigid. There is no dipole correction. Each material's crystal and surface energy, and an insulator's band edges, were calculated once beforehand, and aren't among this design's timed runs.", "check_against_measurements": {"summary": "The work of adhesion was compared with published wetting, mostly read at second hand (Harding 1970, Ogino 1973, Li 1992, Gladkikh 2015, and others). Nearly all is of liquid drops, whose works were divided by 0.78, the median ratio of the liquids' measured tensions to the calculated surface energies. On 46 pairs, changes were 0.73 J/m² off, against 0.84 for predicting none, but changes of substrate alone were no better than predicting none, and Fe, Co and Ni on silica came out about 1 J/m² too low. So the least change is supported only for a change of metal. A single contact angle, fitted to all pairs, does better, at 0.60. Pairs that reacted in the laboratory were left out, though some are allowed here, such as Ti on MgO. The angle was not scored, and the height and the barrier are unchecked. Three pairs that were found later, on Y₂O₃ and BaTiO₃, were missed by 0.4 to 0.6 J/m², and leave those figures nearly as they are. Only 16 of the listed crystals were compared, so the rest are unchecked, as are films of Sb, Bi and compounds.", "properties": {"work of adhesion": {"bar": "missed, with an error in a change of 0.73 J/m² where at most 0.45 was allowed, and 73% of signs right where 80% were needed", "least_change_taken_as_resolved": "0.8 J/m²"}}, "failed": {"a work of adhesion's change between two substrates": "an error in a change of 0.68 J/m², against a bar of 0.45 and 0.60 for predicting no change"}}, "warnings": ["The pair was screened for reactions by a potential with no spin, which can miss this metal's."], "work_of_adhesion_J_per_m2": 1.13, "work_to_part_J_per_m2": 1.13, "work_to_part_before_sides_relax_J_per_m2": 1.8, "work_to_part_by_PET_MAD_J_per_m2": 1.12, "given_back_as_sides_relax_J_per_m2": {"film": 0.25, "ceramic": 0.43}, "contact_angle_degrees": 124, "metal_surface_energy_J_per_m2": 2.55, "ceramic_surface_energy_mean_of_both_faces_J_per_m2": 1.08, "first_layer_above_highest_ceramic_atom_angstrom": 1.75, "first_layer_to_nearest_ceramic_atom": {"Co–O": {"least_angstrom": 2.03, "mean_angstrom": 2.81, "film_atoms": 20, "film_atoms_near_the_least": 8, "near_means_within_angstrom": 0.35}, "Co–La": {"least_angstrom": 2.82, "mean_angstrom": 3.38, "film_atoms": 20, "film_atoms_near_the_least": 5, "near_means_within_angstrom": 0.35}, "Co–Si": {"least_angstrom": 3.05, "mean_angstrom": 3.76, "film_atoms": 20, "film_atoms_near_the_least": 6, "near_means_within_angstrom": 0.35}}, "in_the_top_angstrom_of_a_cell_of_the_bare_face": "6 O, 2 La and 2 Si", "area_angstrom2": 104.9, "film_principal_strains": [0.0514, -0.0512], "angle_as_laid_between_film_shortest_in_plane_bond_and_face_shortest_repeat_degrees": 8.6, "k_mesh": [3, 3, 1], "electron_barrier_with_HSE06_edges_eV": 2.57, "ceramic_HSE06_gap_on_its_mesh_eV": 6.28, "barrier_range_over_the_middle_atoms_eV": 0.74, "barrier_definition": "The bulk's HSE06 conduction edge, lined up on the electrostatic potential at the slab's middle atoms, less the slab's r²SCAN+rVV10 Fermi level. The range is the span of those atoms' line-ups. That span is between single sites of a thin, relaxed slab, and isn't the mean's error. In 173 test designs the innermost atoms alone moved the mean by at most about 0.25 eV.", "bulk_HSE06_and_r2SCAN_edges_seconds_on_16_CPUs": 377, "crystals": ["La₂SiO₅ is indexed in P21/c, with a = 9.288 Å, b = 7.463 Å, c = 7.031 Å, β = 108.5°, as DFT relaxed it. It started from the Materials Project's entry mp-5152, which PET-MAD relaxed first."], "structure_relaxed_by_PET_MAD": {"cell_angstrom": [[-7.463, 7.031, 0.0], [-7.463, -7.031, 0.0], [0.0, 0.0, 25.927]], "elements": ["O", "O", "O", "O", "La", "La", "La", "La", "O", "O", "O", "O", "Si", "Si", "Si", "Si", "O", "O", "O", "O", "O", "O", "O", "O", "O", "O", "O", "O", "La", "La", "La", "La", "La", "La", "La", "La", "O", "O", "O", "O", "O", "O", "O", "O", "O", "O", "O", "O", "Si", "Si", "Si", "Si", "O", "O", "O", "O", "La", "La", "La", "La", "O", "O", "O", "O", "Co", "Co", "Co", "Co", "Co", "Co", "Co", "Co", "Co", "Co", "Co", "Co", "Co", "Co", "Co", "Co", "Co", "Co", "Co", "Co", "Co", "Co", "Co", "Co", "Co", "Co", "Co", "Co", "Co", "Co", "Co", "Co", "Co", "Co", "Co", "Co", "Co", "Co", "Co", "Co", "Co", "Co", "Co", "Co", "Co", "Co", "Co", "Co", "Co", "Co", "Co", "Co", "Co", "Co", "Co", "Co", "Co", "Co", "Co", "Co", "Co", "Co", "Co", "Co", "Co", "Co", "Co", "Co", "Co", "Co", "Co", "Co", "Co", "Co", "Co", "Co", "Co", "Co", "Co", "Co"], "positions_angstrom": [[-9.522, -3.655, 5.5], [-9.522, 3.376, 5.5], [-9.131, -0.139, 5.501], [-1.668, -0.139, 5.501], [-4.406, 3.272, 5.561], [-4.406, -3.76, 5.561], [-14.246, -0.244, 5.561], [-6.784, -0.244, 5.561], [-11.643, -1.433, 5.518], [-4.18, -1.433, 5.518], [-7.01, 2.082, 5.517], [-7.01, -4.949, 5.517], [-8.054, -3.838, 6.141], [-8.054, 3.194, 6.141], [-10.6, -0.322, 6.142], [-3.137, -0.322, 6.142], [-4.153, 1.001, 6.192], [-11.616, 1.001, 6.192], [-7.038, 4.517, 6.192], [-7.038, -2.514, 6.192], [-8.333, -4.089, 7.774], [-8.333, 2.943, 7.774], [-10.321, -0.572, 7.774], [-2.858, -0.572, 7.774], [-14.023, -0.21, 7.823], [-6.56, -0.21, 7.823], [-4.633, 3.306, 7.822], [-4.633, -3.725, 7.822], [-4.654, 0.99, 8.697], [-12.117, 0.99, 8.697], [-6.54, 4.506, 8.697], [-6.54, -2.526, 8.697], [-0.947, 0.749, 8.95], [-8.465, 0.734, 8.908], [-10.213, -2.795, 8.936], [-10.252, 4.308, 9.074], [-2.792, 1.907, 9.788], [-10.356, 1.946, 9.779], [-8.388, -1.581, 9.734], [-8.348, 5.525, 9.755], [-12.176, -1.211, 10.079], [-4.798, -1.197, 10.019], [-6.266, 2.172, 10.15], [-6.5, -4.674, 10.055], [-7.924, -6.256, 11.454], [-8.125, 0.762, 11.316], [-10.568, -2.767, 11.368], [-3.32, -2.593, 11.521], [-11.685, -1.581, 11.614], [-4.503, -1.454, 11.637], [-7.135, 2.05, 11.538], [-6.915, -4.948, 11.63], [-7.961, -3.866, 12.303], [-8.192, 3.276, 11.549], [-10.798, -0.389, 12.328], [-3.904, -0.114, 12.364], [-8.356, -1.467, 12.142], [-8.011, 5.479, 12.186], [-2.736, 1.98, 12.174], [-10.474, 2.095, 12.162], [-5.517, 4.988, 12.466], [-5.905, -1.878, 12.354], [-6.296, 1.912, 12.944], [-13.015, 1.97, 12.497], [-23.236, -1.14, 14.733], [-20.608, -4.561, 14.399], [-20.956, -1.936, 14.328], [-21.377, 0.602, 14.499], [-18.332, -4.973, 14.798], [-18.694, -2.597, 14.62], [-19.065, -0.171, 14.369], [-19.506, 2.33, 14.641], [-16.204, -5.826, 14.64], [-16.517, -3.292, 14.682], [-16.875, -0.838, 14.697], [-17.266, 1.639, 14.779], [-17.664, 4.097, 14.646], [-14.316, -4.075, 14.513], [-14.676, -1.532, 14.785], [-15.09, 0.82, 14.637], [-22.901, -3.758, 14.389], [-12.506, -2.308, 14.362], [-20.306, -6.894, 14.641], [-18.052, -7.544, 14.373], [-22.326, -2.365, 16.437], [-19.779, -5.542, 16.501], [-20.143, -3.098, 16.367], [-20.511, -0.636, 16.336], [-17.517, -6.302, 16.493], [-17.868, -3.687, 16.568], [-18.3, -1.283, 16.502], [-18.691, 1.094, 16.486], [-22.677, 0.164, 16.521], [-15.638, -4.45, 16.495], [-16.031, -2.0, 16.563], [-16.375, 0.477, 16.559], [-16.701, 3.025, 16.495], [-20.882, 1.852, 16.52], [-13.759, -2.76, 16.478], [-14.12, -0.184, 16.549], [-21.962, -4.742, 16.418], [-18.999, 3.602, 16.484], [-19.384, -8.042, 16.428], [-24.61, -1.63, 16.515], [-23.236, -1.249, 18.424], [-20.624, -4.413, 18.424], [-20.997, -1.952, 18.424], [-21.37, 0.509, 18.424], [-18.385, -5.116, 18.424], [-18.758, -2.655, 18.424], [-19.131, -0.194, 18.424], [-19.504, 2.267, 18.424], [-16.146, -5.819, 18.424], [-16.519, -3.358, 18.424], [-16.892, -0.897, 18.424], [-17.265, 1.564, 18.424], [-17.638, 4.025, 18.424], [-14.28, -4.061, 18.424], [-14.653, -1.6, 18.424], [-15.026, 0.861, 18.424], [-22.862, -3.71, 18.424], [-12.414, -2.304, 18.424], [-20.25, -6.874, 18.424], [-18.012, -7.577, 18.424], [-22.365, -2.304, 20.427], [-19.753, -5.468, 20.427], [-20.126, -3.007, 20.427], [-20.499, -0.546, 20.427], [-17.514, -6.171, 20.427], [-17.887, -3.71, 20.427], [-18.26, -1.249, 20.427], [-18.633, 1.212, 20.427], [-22.738, 0.157, 20.427], [-15.648, -4.413, 20.427], [-16.021, -1.952, 20.427], [-16.394, 0.509, 20.427], [-16.768, 2.97, 20.427], [-20.872, 1.915, 20.427], [-13.782, -2.655, 20.427], [-14.156, -0.194, 20.427], [-21.992, -4.764, 20.427], [-19.007, 3.673, 20.427], [-19.38, -7.929, 20.427], [-24.604, -1.6, 20.427]]}, "structure_relaxed_by_DFT": {"cell_angstrom": [[-7.463, 7.031, 0.0], [-7.463, -7.031, 0.0], [0.0, 0.0, 25.927]], "elements": ["O", "O", "O", "O", "La", "La", "La", "La", "O", "O", "O", "O", "Si", "Si", "Si", "Si", "O", "O", "O", "O", "O", "O", "O", "O", "O", "O", "O", "O", "La", "La", "La", "La", "La", "La", "La", "La", "O", "O", "O", "O", "O", "O", "O", "O", "O", "O", "O", "O", "Si", "Si", "Si", "Si", "O", "O", "O", "O", "La", "La", "La", "La", "O", "O", "O", "O", "Co", "Co", "Co", "Co", "Co", "Co", "Co", "Co", "Co", "Co", "Co", "Co", "Co", "Co", "Co", "Co", "Co", "Co", "Co", "Co", "Co", "Co", "Co", "Co", "Co", "Co", "Co", "Co", "Co", "Co", "Co", "Co", "Co", "Co", "Co", "Co", "Co", "Co", "Co", "Co", "Co", "Co", "Co", "Co", "Co", "Co", "Co", "Co", "Co", "Co", "Co", "Co", "Co", "Co", "Co", "Co", "Co", "Co", "Co", "Co", "Co", "Co", "Co", "Co", "Co", "Co", "Co", "Co", "Co", "Co", "Co", "Co", "Co", "Co", "Co", "Co", "Co", "Co", "Co", "Co"], "positions_angstrom": [[-9.522, -3.655, 5.5], [-9.522, 3.376, 5.5], [-9.131, -0.139, 5.501], [-1.668, -0.139, 5.501], [-4.406, 3.272, 5.561], [-4.406, -3.76, 5.561], [-14.246, -0.244, 5.561], [-6.784, -0.244, 5.561], [-11.643, -1.433, 5.518], [-4.18, -1.433, 5.518], [-7.01, 2.082, 5.517], [-7.01, -4.949, 5.517], [-8.054, -3.838, 6.141], [-8.054, 3.194, 6.141], [-10.6, -0.322, 6.142], [-3.137, -0.322, 6.142], [-4.153, 1.001, 6.192], [-11.616, 1.001, 6.192], [-7.038, 4.517, 6.192], [-7.038, -2.514, 6.192], [-8.333, -4.089, 7.774], [-8.333, 2.943, 7.774], [-10.321, -0.572, 7.774], [-2.858, -0.572, 7.774], [-14.023, -0.21, 7.823], [-6.56, -0.21, 7.823], [-4.633, 3.306, 7.822], [-4.633, -3.725, 7.822], [-4.654, 0.99, 8.697], [-12.117, 0.99, 8.697], [-6.54, 4.506, 8.697], [-6.54, -2.526, 8.697], [-0.95, 0.744, 8.914], [-8.437, 0.741, 8.932], [-10.227, -2.781, 8.913], [-10.26, 4.298, 9.033], [-2.797, 1.926, 9.778], [-10.338, 1.96, 9.793], [-8.392, -1.558, 9.734], [-8.352, 5.511, 9.768], [-12.173, -1.217, 10.001], [-4.764, -1.224, 9.94], [-6.289, 2.179, 10.153], [-6.495, -4.735, 9.978], [-7.937, -6.267, 11.447], [-8.097, 0.767, 11.391], [-10.632, -2.753, 11.386], [-3.333, -2.612, 11.513], [-11.726, -1.525, 11.564], [-4.502, -1.447, 11.564], [-7.08, 2.045, 11.595], [-6.924, -4.951, 11.558], [-7.985, -3.848, 12.141], [-8.159, 3.263, 11.684], [-10.815, -0.334, 12.237], [-3.84, -0.113, 12.246], [-8.398, -1.486, 12.096], [-8.065, 5.498, 12.147], [-2.732, 2.006, 12.113], [-10.462, 2.09, 12.129], [-5.595, 5.132, 12.406], [-5.924, -1.821, 12.262], [-6.155, 1.92, 12.944], [-13.03, 1.967, 12.437], [-23.225, -1.182, 14.903], [-20.646, -4.494, 14.38], [-21.011, -1.954, 14.325], [-21.391, 0.52, 14.582], [-18.426, -5.019, 14.958], [-18.768, -2.571, 14.771], [-19.057, -0.14, 14.344], [-19.564, 2.302, 14.687], [-16.18, -5.793, 14.868], [-16.564, -3.306, 14.884], [-16.94, -0.812, 14.891], [-17.312, 1.7, 14.93], [-17.719, 4.157, 14.84], [-14.407, -4.075, 14.623], [-14.717, -1.616, 14.928], [-15.13, 0.791, 14.771], [-22.93, -3.712, 14.601], [-12.543, -2.278, 14.409], [-20.307, -6.867, 14.804], [-18.005, -7.492, 14.461], [-22.274, -2.478, 16.622], [-19.729, -5.679, 16.759], [-20.094, -3.254, 16.575], [-20.45, -0.79, 16.4], [-17.482, -6.377, 16.717], [-17.836, -3.846, 16.837], [-18.244, -1.408, 16.757], [-18.656, 0.951, 16.665], [-22.621, 0.042, 16.759], [-15.58, -4.525, 16.739], [-15.979, -2.081, 16.806], [-16.339, 0.421, 16.787], [-16.658, 2.886, 16.79], [-20.856, 1.717, 16.621], [-13.7, -2.86, 16.635], [-14.096, -0.358, 16.78], [-21.924, -4.914, 16.564], [-18.949, 3.442, 16.691], [-19.315, -8.18, 16.512], [-24.54, -1.715, 16.768], [-23.256, -1.218, 18.745], [-20.644, -4.382, 18.745], [-21.018, -1.921, 18.745], [-21.391, 0.54, 18.745], [-18.406, -5.085, 18.745], [-18.779, -2.624, 18.745], [-19.152, -0.163, 18.745], [-19.525, 2.298, 18.745], [-16.167, -5.788, 18.745], [-16.54, -3.327, 18.745], [-16.913, -0.866, 18.745], [-17.286, 1.595, 18.745], [-17.659, 4.056, 18.745], [-14.301, -4.03, 18.745], [-14.674, -1.569, 18.745], [-15.047, 0.892, 18.745], [-22.883, -3.679, 18.745], [-12.435, -2.272, 18.745], [-20.271, -6.843, 18.745], [-18.032, -7.546, 18.745], [-22.386, -2.272, 20.749], [-19.774, -5.437, 20.749], [-20.147, -2.976, 20.749], [-20.52, -0.515, 20.749], [-17.535, -6.14, 20.749], [-17.908, -3.679, 20.749], [-18.281, -1.218, 20.749], [-18.654, 1.243, 20.749], [-22.759, 0.188, 20.749], [-15.669, -4.382, 20.749], [-16.042, -1.921, 20.749], [-16.415, 0.54, 20.749], [-16.788, 3.001, 20.749], [-20.893, 1.946, 20.749], [-13.803, -2.624, 20.749], [-14.176, -0.163, 20.749], [-22.013, -4.733, 20.749], [-19.027, 3.704, 20.749], [-19.4, -7.898, 20.749], [-24.625, -1.569, 20.749]]}, "notes_on_the_results": {"warnings": ["The ceramic's top, from which the height is taken, is at its highest O, and 0.76 Å above the bare face's. Of the atoms in its outer 1 Å, 5 of 12 O have risen by 0.10 to 0.76 Å and 2 of 12 O have sunk by 0.11 to 0.45 Å. The rest have kept their heights within 0.1 Å."]}, "run_times": ["search of a film's placings with PET-MAD (144 atoms): 163 s on 16 vCPUs (AMD EPYC).", "r²SCAN+rVV10 relaxation of a slab (144 atoms): 1,596 s on 60 vCPUs (AMD EPYC).", "r²SCAN+rVV10 relaxation of a slab, 4 runs (64 to 80 atoms): 55 to 4,618 s each on 16 vCPUs (AMD EPYC).", "r²SCAN+rVV10 levels of a slab (144 atoms): 155 s on 60 vCPUs (AMD EPYC)."]}